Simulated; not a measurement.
{"formula": "ThCo2Ge2", "space_group": "I4/mmm", "property": "plasma frequency and Fermi velocity", "method": {"name": "r²SCAN", "program": "The DFT code and BoltzTraP2 26.3.1", "known_error": "In our tests on 28 metals, its plasma frequencies missed the measured ones by 13% in the median and were mostly too high, most of all in the magnets Fe and FeSn, at 1.7 and 2.6 times the measured."}, "notes": ["BoltzTraP2 interpolated the bands from 264 irreducible k-points. The sums over the Fermi surface are at 300 K, without spin–orbit coupling. The plasma frequency is Drude's, unscreened. All electrons are taken to have one mean free path λ, which isn't calculated. Correlations that make electrons heavier are left out.", "These are the figures of the magnetic order that is given, and can change much with that order.", "The remaining notes are on the crystal's structure and ground state.", "r²SCAN can give a metal moments that are too large, or that the real one lacks, and can choose the wrong order."], "caution": "The crystal's structure or ground state is in some doubt; see the notes after the results.", "values": {"plasma_frequency_eV": 4.37, "rms_fermi_velocity_1e5_m_per_s": 4.92, "resistivity_times_mean_free_path_1e-16_ohm_m2": 13.4, "lowest_plasma_frequency_eV": 3.89, "highest_plasma_frequency_eV": 5.21, "resistivity_times_mean_free_path_along_best_axis_1e-16_ohm_m2": 10.0, "resistivity_times_mean_free_path_along_worst_axis_1e-16_ohm_m2": 16.1, "spin_polarisation_of_current_percent": 37}, "structure": {"cell": {"a": 4.163, "c": 9.624}, "sites": [["Th", "2a", 0, 0, 0], ["Co", "4d", 0, 0.5, 0.25], ["Ge", "4e", 0, 0, 0.3638]], "relaxed_in": "r²SCAN", "starting_structure": "a calculated one from the Materials Project"}, "ground_state": {"method": "r²SCAN", "program": "dft", "energy_above_hull_meV_per_atom": 0, "magnetic_order": "ferromagnetic"}, "notes_on_the_results": {"notes": ["The plasma frequency is 3.89 eV in the ab plane and 5.21 along c, with a root mean square of 4.37.", "The resistivity times λ is 16.1 × 10⁻¹⁶ Ω m² in the ab plane and 10.0 along c, with a harmonic mean of 13.4.", "The mean plasma frequency is 3.62 eV for the majority spin and 2.46 eV for the minority spin, which add in squares. In these sums the two spins have 0.23 and 0.27 states per eV and atom, with root-mean-square velocities of 5.98 and 3.78 × 10⁵ m/s. With one relaxation time, the current's spin polarisation is 37%, in favour of the majority spin.", "The remaining notes are on the crystal's structure and ground state.", "Learned potentials relaxed some other structures of this formula and put them higher, and DFT didn't calculate them, so one may still be lower."]}, "run_times": {"this_property": ["r²SCAN single point with band energies (5 atoms, 1,152 k-points, bands at 89 k-points, spin-polarised): 24 s on 4 vCPUs (AMD EPYC).", "r²SCAN single point with band energies, 2 runs (5 atoms, 1,152 k-points, spin-polarised): 11 s (bands at 264 k-points) and 14 s (bands at 320 k-points) on 16 vCPUs (AMD EPYC).", "BoltzTraP2, band interpolation and Boltzmann transport, 2 runs (5 atoms, 8 bands): 9 s (89 irreducible k-points) and 9 s (264 irreducible k-points) on 4 vCPUs (Intel Xeon).", "Together these used 9.5 vCPU-minutes."]}}